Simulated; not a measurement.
{"material": "Hf0.75Zr0.25O2 with Ba on 6.25% of the cation sites and compensating vacancies on 3.12% of the O sites, stress-free", "series": ["Fluorite oxides with 2 Ba on cation sites and 2 anion vacancies, in a cell of 32 formula units, stress-free: the host changes", "Hf0.75Zr0.25O2 with 2 X on cation sites and 2 anion vacancies, in a cell of 32 formula units, stress-free: the element X changes", "Hf0.75Zr0.25O2 with n Ba on cation sites and n anion vacancies, in a cell of 32 formula units, stress-free: the number n changes"], "method": "Plane-wave PAW DFT in our DFT code, with static nuclei, in a neutral periodic cell of 32 formula units, Hf23Zr7Ba2O62. Structures were searched with the learned potential PET-MAD, which also proposed the steps, and relaxed on r²SCAN+rVV10's forces at the k-point (¼, ¼, ¼). Values in r²SCAN, PBEsol and LDA are each relaxed again in that functional, on its own lattice, and HSE06's are single points on the r²SCAN+rVV10 structures. Energies, gaps and charges are taken on four k-points that include Γ, after a search for lower electronic states, which also tries spin in the main method, and in the others if the gap is narrow. A gap is between the last filled and the first empty level there, a defect's included. The smooth cutoff is centred at 570 eV, or 510 eV in HSE06. The cell's edges are free and its angles held. The polar phase's long axis is a, its polar and spacer layers alternate along b, and its polar axis is c. Space groups are those of the pure oxides. The starting state was tested for a plateau by relaxing its atoms further, towards 0.001 eV/Å, and then its cell if they moved, and any fall of over 0.5 meV per formula unit was kept. The reversed states and any minimum on a route weren't tested so. The cations are in one fixed quasi-random arrangement. VASP 6.6.1 repeated the r²SCAN+rVV10 points at (¼, ¼, ¼) and 600 eV. Coordinations are Hoppe's effective ones, with their weighted bond lengths. The dopants' and vacancies' sites aren't searched again in the reversed state, so it can differ in energy. Uniform reversal is a climbing elastic band on which the rows of anions along c are held in step, as is the ions' net shift along a and b. The atoms are otherwise free. A barrier is its top over the starting state. That top wasn't tested for a second unstable direction, so a lower way may lie beside it. The polarisation is half the charge that a reversal moves along c, by Berry phases. Those phases, and the images' and the reversed state's energies, are at (¼, ¼, ¼). The steepest slope is the field along c at which the band's own path would run downhill throughout. Nothing is relaxed in a field, so it only estimates the intrinsic coercive field. Real films switch by nuclei and moving walls, at lower fields. The free path holds no atoms, and its barrier depends on the cell's size. It was searched with PET-MAD, on which its way between the saddles rests. The other methods have only the saddle that is highest in the main one.", "known_errors": ["The checks against measurements give mean differences, for r²SCAN+rVV10 unless another method is named. Our marks were set beforehand. A value's is in brackets, and changes between compositions or stresses have to be within 50% of their size, with 80% going the right way.", "The polarisation by the tetragonal route, against spontaneous ones inferred from Y-doped HfO2 films: 12% off on 3 values (mark 20%). This met our marks.", "That polarisation, against √3 times the remanent one of (111) HfO2 films with Ce, Y or Zr: 2.1 times as large on 5 values (mark 20%); the changes are 46% off; 2 of 2 go the right way. This missed our marks. A remanent value counts only the part of a film that is polar and switches.", "The steepest slope of a uniform reversal's energy against its polarisation, on the route where it's least, against the coercive fields along c of (111) HfO2 films with Ce, Y or Zr: 7.7 times as large on 5 values (mark 50%). This missed our marks. Films switch by nuclei and moving walls.", "Barriers have no measured values. Other dopants weren't checked, nor the effects of vacancies or strain.", "VASP's r²SCAN+rVV10 differs by 4% on 22 barriers (of 74 meV per formula unit on average).", "In undoped crystals, on 24 barriers (of 106 meV per formula unit on average), the differences from the RPA are 5% for r²SCAN+rVV10, 7% for r²SCAN, 5% for PBEsol, 9% for LDA and 12% for HSE06.", "The free path is searched twice, the second time harder, and the lower sound one is kept. ", "Our DFT code warns that the Berry phases' mesh is coarse, but 2×2×4 k-points changed 15 polarisations by 0.3% at most.", "Another quasi-random arrangement of the dopants changed 48 uniform barriers by 11% on average, and 37 meV per formula unit at most."], "starting_state": {"r²SCAN+rVV10": {"a_b_c_A": [5.288, 5.023, 5.111], "volume_per_cation_site_A3": 33.94, "by_element": {"Ba": {"coordination": 6.7, "bond_A": 2.603, "bader_charge_e": 1.53}, "Hf": {"coordination": 6.6, "bond_A": 2.128, "bader_charge_e": 2.72}, "Zr": {"coordination": 6.3, "bond_A": 2.131, "bader_charge_e": 2.67}, "O": {"coordination": 3.2, "bond_A": 2.129, "bader_charge_e": -1.36}}, "mean_anion_shifts_from_fluorite_A": {"tetragonal_along_a": 0.355, "polar_along_c": 0.296, "antipolar_along_c": 0.299}}, "gap_eV": {"r²SCAN+rVV10": 4.22, "HSE06": 5.29}}, "uniform_reversal": {"by the tetragonal structure": {"motion": "The threefold oxygens go back through their fluorite sites, and the same layers end polar.", "no_band_to_a_reversed_state": "In r²SCAN+rVV10 the reversed state relaxed to a structure nearer to the tetragonal phase. It ended 0.42 Å rms from the pure tetragonal phase, with 6 atoms over 0.7 Å from its sites, and 26% of the way to the antipolar phase."}, "with the layers changing roles": {"motion": "The spacer layers turn polar as the polar ones turn into spacers. Halfway is the Pbcn structure, or the tetragonal one where the antipolar shift vanishes.", "no_band_to_a_reversed_state": "In r²SCAN+rVV10 the reversed state distorted past our own limits for counting it as that phase, or changed its variant. It ended 0.41 Å rms from the pure polar phase, with 7 atoms over 0.7 Å from its sites, and 49% of the way to the tetragonal phase."}, "across the cation planes": {"motion": "The threefold oxygens go on through a plane of cations, by the Pbcm structure. That moves charge the opposite way to the other two routes.", "barrier_meV_per_formula_unit": {"r²SCAN+rVV10": 130.4, "r²SCAN": 138.9, "PBEsol": 130.1, "LDA": 129.3, "HSE06": 152.3, "r²SCAN+rVV10 in VASP": 133.3}, "polarisation_uC_per_cm2": {"r²SCAN+rVV10": 60.4, "r²SCAN": 62.2, "PBEsol": 61.0, "LDA": 60.4}, "steepest_slope_as_a_field_there_and_back_MV_per_cm": {"r²SCAN+rVV10": [17.2, 17.0], "r²SCAN": [17.6, 17.5], "PBEsol": [17.3, 17.2], "LDA": [18.1, 18.1]}, "reversed_state's_energy_meV_per_formula_unit": {"r²SCAN+rVV10": -3.4, "r²SCAN": -3.3, "PBEsol": -2.7, "LDA": -3.3}, "r²SCAN+rVV10": {"anions'_mean_travel_against_the_cations_A": 0.644, "effective_charge_of_an_anion_over_that_travel_e": -2.05, "images": {"charge_switched_uC_per_cm2": [0.0, 7.3, 17.3, 29.6, 43.9, 59.8, 76.8, 91.7, 103.9, 113.8, 120.9], "energy_meV_per_formula_unit": [0.0, 8.0, 38.2, 81.6, 117.5, 130.4, 115.7, 77.1, 34.2, 4.5, -3.4], "largest_force_left_eV_per_A": 0.03}}, "top": {"r²SCAN+rVV10": {"a_b_c_A": [5.314, 4.976, 5.058], "volume_per_cation_site_A3": 33.44, "by_element": {"Ba": {"coordination": 7.3, "bond_A": 2.639, "bader_charge_e": 1.53}, "Hf": {"coordination": 6.1, "bond_A": 2.112, "bader_charge_e": 2.71}, "Zr": {"coordination": 6.0, "bond_A": 2.123, "bader_charge_e": 2.66}, "O": {"coordination": 3.0, "bond_A": 2.108, "bader_charge_e": -1.35}}, "mean_anion_shifts_from_fluorite_A": {"tetragonal_along_a": 0.346, "polar_along_c": 0.609, "antipolar_along_c": 0.609}}, "gap_eV": {"r²SCAN+rVV10": 4.08, "HSE06": 5.12}}}}, "lowest_free_path_found": {"search": "PET-MAD relaxed 2 paths, towards 1 reversed state. The one that was kept, by its r²SCAN+rVV10 top, began as the route across the cation planes, taken by single rows of oxygen. It has 6 high summits in PET-MAD, of which r²SCAN+rVV10 refined 1.", "barrier_meV_per_formula_unit": {"r²SCAN+rVV10": 22.3, "r²SCAN": 27.1, "PBEsol": 24.2, "LDA": 22.2, "HSE06": 32.8, "r²SCAN+rVV10 in VASP": 22.5}, "PET-MAD": {"deepest_well_on_the_way_under_both_polar_states_meV_per_formula_unit": 21}, "r²SCAN+rVV10": {"barrier_eV_per_cell": 0.71, "barrier_over_the_lowest_uniform_one": 0.17, "rows_of_oxygen_at_the_top": {"under a fifth of the way": 4, "on their way": 3, "over four fifths of the way": 1}}, "top": {"r²SCAN+rVV10": {"a_b_c_A": [5.276, 4.99, 5.11], "volume_per_cation_site_A3": 33.63, "by_element": {"Ba": {"coordination": 7.1, "bond_A": 2.624, "bader_charge_e": 1.53}, "Hf": {"coordination": 6.5, "bond_A": 2.124, "bader_charge_e": 2.71}, "Zr": {"coordination": 6.4, "bond_A": 2.142, "bader_charge_e": 2.67}, "O": {"coordination": 3.2, "bond_A": 2.128, "bader_charge_e": -1.36}}, "mean_anion_shifts_from_fluorite_A": {"tetragonal_along_a": 0.348, "polar_along_c": 0.491, "antipolar_along_c": 0.496}}, "gap_eV": {"r²SCAN+rVV10": 4.35, "HSE06": 5.44}}}, "changes": {"from": "Hf0.75Zr0.25O2, stress-free", "the barrier to uniform reversal across the cation planes, in meV per formula unit": {"r²SCAN+rVV10": -27.4, "r²SCAN": -32.7, "PBEsol": -31.2, "LDA": -27.8, "HSE06": -38.4, "methods_agree_on_the_sign": "yes"}, "the barrier on the lowest free path found, in meV per formula unit": {"r²SCAN+rVV10": -36.4, "r²SCAN": -36.2, "PBEsol": -33.9, "LDA": -35.5, "methods_agree_on_the_sign": "yes"}, "the polarisation that reverses across the cation planes, in μC/cm²": {"r²SCAN+rVV10": -7.4, "r²SCAN": -6.7, "PBEsol": -6.3, "LDA": -6.7, "methods_agree_on_the_sign": "yes"}}, "r²SCAN+rVV10_structure_at_the_top_across_the_cation_planes": {"cell_A": [[10.627, 0.0, 0.0], [0.0, 9.952, 0.0], [0.0, 0.0, 10.117]], "fractional_positions": {"Ba": "0.9943 0.9711 0.9830; 0.2553 0.4710 0.2251", "Hf": "0.0182 0.0076 0.4809; 0.9817 0.2417 0.7261; 0.0208 0.5087 0.4752; 0.9940 0.7339 0.2392; 0.2298 0.0093 0.7331; 0.2558 0.2334 0.9694; 0.2662 0.2370 0.4982; 0.2321 0.5074 0.7282; 0.2678 0.7410 0.4825; 0.5133 0.0192 0.9772; 0.4983 0.2398 0.2312; 0.4889 0.2333 0.7219; 0.5098 0.5188 0.9858; 0.5129 0.5187 0.4805; 0.4844 0.7441 0.2352; 0.4820 0.7488 0.7300; 0.7400 0.0187 0.2232; 0.7369 0.0190 0.7282; 0.7654 0.2442 0.9741; 0.7679 0.2490 0.4789; 0.7290 0.5112 0.7301; 0.7511 0.7407 0.9786; 0.7614 0.7320 0.4858", "Zr": "0.9804 0.2459 0.2447; 0.0136 0.5226 0.9716; 0.9840 0.7374 0.7107; 0.2359 0.0226 0.2376; 0.2702 0.7468 0.9640; 0.5217 0.0084 0.4798; 0.7363 0.5163 0.2316", "O": "0.1387 0.1801 0.1165; 0.1306 0.1613 0.3609; 0.1208 0.1468 0.6054; 0.1248 0.1589 0.8446; 0.0294 0.4356 0.2531; 0.1911 0.4195 0.4887; 0.0522 0.4286 0.7183; 0.1880 0.4243 0.9478; 0.1119 0.6802 0.0928; 0.1250 0.6585 0.3640; 0.1301 0.6455 0.6031; 0.1193 0.6612 0.8489; 0.0615 0.9250 0.2609; 0.1980 0.9283 0.4901; 0.0582 0.9210 0.7178; 0.2197 0.9360 0.9544; 0.3789 0.1051 0.1054; 0.3742 0.1174 0.3518; 0.3790 0.0968 0.6034; 0.3796 0.1138 0.8517; 0.4326 0.3390 0.4427; 0.3119 0.3240 0.7054; 0.4178 0.3446 0.0332; 0.3860 0.6340 0.0966; 0.3886 0.6193 0.3620; 0.3752 0.5986 0.6070; 0.3743 0.5941 0.8525; 0.3161 0.8432 0.2453; 0.4464 0.8287 0.4980; 0.3034 0.8223 0.7283; 0.4531 0.8340 0.9434; 0.6251 0.1562 0.1056; 0.6285 0.1523 0.3548; 0.6262 0.1552 0.6004; 0.6190 0.1554 0.8555; 0.5526 0.4341 0.2281; 0.6876 0.4306 0.4861; 0.5540 0.4200 0.7279; 0.6846 0.4265 0.9756; 0.6239 0.6574 0.1027; 0.6299 0.6563 0.3533; 0.6247 0.6538 0.6089; 0.6214 0.6516 0.8538; 0.5654 0.9265 0.2353; 0.6980 0.9198 0.4805; 0.5626 0.9302 0.7167; 0.6944 0.9343 0.9800; 0.8639 0.1332 0.1119; 0.8754 0.0938 0.3564; 0.8750 0.0989 0.6023; 0.8607 0.1203 0.8466; 0.7961 0.3313 0.2628; 0.9461 0.3223 0.4787; 0.8041 0.3313 0.7096; 0.9337 0.3429 0.9644; 0.8719 0.6070 0.1028; 0.8710 0.6140 0.3568; 0.8696 0.5963 0.6052; 0.8730 0.6139 0.8564; 0.8322 0.8453 0.1726; 0.9381 0.8238 0.5006; 0.8173 0.8395 0.7684"}}, "run_times": ["tighter r²SCAN+rVV10 relaxations of the phases in our DFT code, 13 runs (94 atoms): 55 to 90 s each on 8 vCPUs (AMD EPYC 9755).", "one route's r²SCAN+rVV10 relaxations and elastic bands in our DFT code, with starts and steps from PET-MAD, 3 runs (94 atoms): 308 to 860 s each on 8 vCPUs (AMD EPYC 9755, Intel Xeon 6975P-C).", "a search for paths with PET-MAD, and its r²SCAN+rVV10 saddles in our DFT code, 2 runs (94 atoms): 614 to 935 s each on 16 vCPUs (AMD EPYC 9755).", "r²SCAN+rVV10 single points in our DFT code, with a search for lower electronic states and Bader charges (94 atoms): 2,003 s on 8 vCPUs (AMD EPYC 9755).", "the phases, bands and saddle relaxed again in r²SCAN, in our DFT code, with steps from PET-MAD (94 atoms): 926 s on 8 vCPUs (AMD EPYC 9755).", "tighter r²SCAN relaxations of the phases in our DFT code (94 atoms): 267 s on 8 vCPUs (AMD EPYC 9755).", "r²SCAN single points in our DFT code, with a search for lower electronic states (94 atoms): 666 s on 8 vCPUs (AMD EPYC 9755).", "the phases, bands and saddle relaxed again in PBEsol, in our DFT code, with steps from PET-MAD (94 atoms): 549 s on 8 vCPUs (AMD EPYC 9755).", "tighter PBEsol relaxations of the phases in our DFT code (94 atoms): 201 s on 8 vCPUs (AMD EPYC 9755).", "PBEsol single points in our DFT code, with a search for lower electronic states (94 atoms): 190 s on 8 vCPUs (AMD EPYC 9755).", "the phases, bands and saddle relaxed again in LDA, in our DFT code, with steps from PET-MAD (94 atoms): 1,123 s on 8 vCPUs (AMD EPYC 9755).", "tighter LDA relaxations of the phases in our DFT code (94 atoms): 175 s on 8 vCPUs (AMD EPYC 9755).", "LDA single points in our DFT code, with a search for lower electronic states (94 atoms): 193 s on 8 vCPUs (AMD EPYC 9755).", "HSE06 single points in our DFT code, with a search for lower electronic states (94 atoms): 54 s on one H100.", "r²SCAN+rVV10 single points in our DFT code, with a search for lower electronic states and Berry phases (94 atoms): 837 s on 8 vCPUs (AMD EPYC 9755).", "r²SCAN single points in our DFT code, with a search for lower electronic states and Berry phases (94 atoms): 786 s on 8 vCPUs (AMD EPYC 9755).", "PBEsol single points in our DFT code, with a search for lower electronic states and Berry phases (94 atoms): 262 s on 8 vCPUs (AMD EPYC 9755).", "LDA single points in our DFT code, with a search for lower electronic states and Berry phases (94 atoms): 186 s on 8 vCPUs (AMD EPYC 9755).", "r²SCAN+rVV10 single points in our DFT code, with a search for lower electronic states, 2 runs (94 atoms): 283 to 318 s each on 8 vCPUs (AMD EPYC 9755)."]}